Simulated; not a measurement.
{"formula": "Pr", "space_group": "P6_3/mmc", "property": "plasma frequency and Fermi velocity", "method": {"name": "r²SCAN", "program": "Our DFT code and BoltzTraP2 26.3.1", "known_error": "In our tests on 28 metals, its plasma frequencies missed the measured ones by 13% in the median and were mostly too high, most of all in the magnets Fe and FeSn, at 1.7 and 2.6 times the measured."}, "notes": ["BoltzTraP2 interpolated the bands from 720 irreducible k-points. The sums over the Fermi surface are at 300 K, without spin–orbit coupling. The plasma frequency is Drude's, unscreened. All electrons are taken to have one mean free path λ, which isn't calculated. Correlations that make electrons heavier are left out.", "The remaining notes are on the crystal's structure and ground state.", "Pr is calculated as trivalent, with its 4f electrons held in the core, so their moment and levels are left out. Its PAW file is pslibrary's, regenerated with an added f projector that was set by agreement with VASP."], "caution": "The crystal's structure or ground state is in some doubt; see the notes after the results.", "values": {"plasma_frequency_eV": 4.07, "rms_fermi_velocity_1e5_m_per_s": 4.3, "resistivity_times_mean_free_path_1e-16_ohm_m2": 13.5, "lowest_plasma_frequency_eV": 3.84, "highest_plasma_frequency_eV": 4.5, "resistivity_times_mean_free_path_along_best_axis_1e-16_ohm_m2": 12.2, "resistivity_times_mean_free_path_along_worst_axis_1e-16_ohm_m2": 14.2}, "structure": {"cell": {"a": 3.753, "c": 12.031}, "sites": [["Pr", "2a", 0, 0, 0], ["Pr", "2c", "1/3", "2/3", 0.25]], "relaxed_in": "r²SCAN", "starting_structure": "a measured one from the Crystallography Open Database"}, "ground_state": {"method": "r²SCAN", "program": "our DFT code", "energy_above_hull_meV_per_atom": 0, "magnetic_order_without_4f_moments": "none"}, "notes_on_the_results": {"notes": ["The plasma frequency is 3.84 eV in the ab plane and 4.50 along c, with a root mean square of 4.07. On their own k-mesh, these sums have 1.26 states per eV and atom at the Fermi level.", "The resistivity times λ is 14.2 × 10⁻¹⁶ Ω m² in the ab plane and 12.2 along c, with a harmonic mean of 13.5.", "The remaining notes are on the crystal's structure and ground state.", "Its volume ends 6% larger than in the measured structure from which it began, which is beyond the usual error."]}, "run_times": {"this_property": ["Our DFT code, r²SCAN single point with band energies, 6 runs (4 atoms, 484 k-points): from 9 s (bands at 57 k-points) to 17 s (bands at 320 k-points) on 4 vCPUs (AMD EPYC), summing to 81 s.", "Our DFT code, r²SCAN single point with band energies (4 atoms, 484 k-points, bands at 720 k-points): 9 s on 16 vCPUs (AMD EPYC).", "BoltzTraP2, band interpolation and Boltzmann transport, 4 runs (4 atoms, 7 bands): from 3 s (57 irreducible k-points) to 7 s (720 irreducible k-points) on 4 vCPUs (Intel Xeon), summing to 19 s.", "Together these used 9.1 vCPU-minutes."]}}